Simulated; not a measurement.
{"formula": "LuN", "space_group": "Fm-3m", "property": "orbital make-up of the electronic states", "method": {"name": "r²SCAN, with Löwdin's projections of the states", "program": "our DFT code", "known_error": "In our tests on 61 crystals, our DFT code and VASP agreed within 0.05 eV on a centre and 1 point on a share nine times in ten, but another choice of orbitals often changes a share by 10 to 60% of itself, and typically moves a centre by 0.1 eV, or by 0.3 for an early metal's d and 0.7 for a metal's p."}, "notes": ["Our DFT code projects the states on free atoms' orbitals, made orthogonal by Löwdin's method, and our own script averages over energy, so counts and shares are approximate.", "A shell's centre is the mean energy of the middle 80% of its filled states, over all its element's atoms, and its marks are the means around their 10% and 90% points. Its count includes its share of the bonds, so a formally empty shell has one too.", "What a shell has below the lowest energy that is counted, as in the 2s bands of N, O and F, is left out, so its count can be short.", "Energies are from the valence-band top, and states are counted down to −12 eV. A shell may have gaps between its marks, so its centre is a mean and needn't be a level. Weight in a distant band can pull a mark far out, and the centre too.", "The shares of the highest filled and the lowest empty state are means over any states that are degenerate with them. Those within 0.3 eV can differ, since a flatter band nearby can outweigh that state.", "The rest of the states lies in shells that aren't named, such as most elements' outer s, or in no orbital, as between the atoms. Most metals' empty p shells aren't projected on, so their neighbours' counts and shares take in part of that weight.", "The d shell of Lu is wide enough to take in part of the neighbours' states, so its weight in the filled states can be too high.", "r²SCAN puts Lu's filled 4f levels too high, so their centre is too shallow, and their share of the highest filled states can be too high.", "These states are calculated without spin–orbit coupling, which would split Lu 4f."], "caution": "The crystal's structure or ground state is in some doubt; see the notes after the results.", "values": {"filled_shells": {"Lu 5d": {"electrons_per_atom": 1.5, "centre_eV": -2.7, "lower_mark_eV": -4.4, "upper_mark_eV": -1.4}, "Lu 4f": {"electrons_per_atom": 14.0, "centre_eV": -3.29, "lower_mark_eV": -3.5, "upper_mark_eV": -3.0}, "N 2p": {"electrons_per_atom": 4.2, "centre_eV": -2.56, "lower_mark_eV": -4.2, "upper_mark_eV": -1.2}}, "shares_within_0.3_eV_of_the_valence_band_top_percent": {"N 2p": 82, "Lu 4f": 11, "Lu 5d": 5, "the rest": 2}, "shares_within_0.3_eV_of_the_conduction_band_bottom_percent": {"Lu 5d": 91, "N 2p": 8, "Lu 4f": 1, "the rest": 1}, "shares_of_the_highest_filled_state_percent": {"N 2p": 87, "Lu 4f": 10, "the rest": 2}, "shares_of_the_lowest_empty_state_percent": {"Lu 5d": 100}}, "structure": {"cell": {"a": 4.737}, "sites": [["Lu", "4a", 0, 0, 0], ["N", "4b", 0.5, 0.5, 0.5]], "relaxed_in": "r²SCAN", "starting_structure": "a measured one from the Crystallography Open Database"}, "ground_state": {"method": "r²SCAN", "program": "our DFT code", "energy_above_hull_meV_per_atom": 0, "magnetic_order": "none"}, "notes_on_the_results": {"notes": ["The remaining notes are on the crystal's structure and ground state.", "In r²SCAN, a gap as narrow as this crystal's is often half the real one, or less."]}, "run_times": {"this_property": ["Our DFT code, r²SCAN single point with density of states (2 atoms, 11×11×11 k-mesh, 20×20×20 k-mesh for the density of states): 3 s on 4 vCPUs (AMD EPYC)."]}}